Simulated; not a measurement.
{"film": "amorphous In–Ga oxide (In:Ga = 2:1)", "defect": "an oxygen vacancy", "method": "Plane-wave PAW DFT in VASP 6.6.1, with the potentials In_d, Ga_d_GW, Zn, O and H, at 450 eV, in a periodic amorphous cell of about 72 metal atoms, made self-consistent at the one k-point (¼, ¼, ¼). Each run begins with a rough one in PBEsol, which in a charged cell gives a BRMIX warning, as it starts from neutral atoms. Every run is a single point at a structure that r²SCAN relaxed in our DFT code, in a cell that a learned potential had quenched. A defect's structure is a minimum from a search about one site. It needn't be the lowest there, nor its charge the stable one. The cell has one defect for about 100 O, and a uniform background cancels any charge. Its O are matched to the perfect film's by the least movement, which also names any vacant site, and a distance from the defect is from the nearest of that site and its H. The O K edge is the absorption of X-rays by one O's 1s electron, in the dipole approximation, as the mean of three polarisations. The cell is made self-consistent, without spin, with a whole 1s electron or half of one taken from that O and from the cell, in the meta-GGA r²SCAN or LAK. With that density held, the empty levels are found at four special k-points. A line's energy is its level, plus the cost in total energy of the whole hole in the same functional, plus one constant for each method, which puts crystalline ZnO's highest peak at 537.6 eV, the median of seven published spectra, which span 1.1 eV. Lines are Gaussians, 1 eV wide at half height, and there are no vibrations or excitations of a second electron. Everything is for 528 to 548 eV. The edge is where the cross-section first reaches 0.25 Mb, the mean energy is weighted by it, and a peak is a maximum that stands out by 3% of the highest. An initial-state shift is the depth of r²SCAN's 1s level with no hole, less the mean in the perfect cell. For that, the levels of the half of the atoms that lie furthest from the defect are aligned with the perfect cell's. The O is the hydroxyl's, or at a vacancy the one within 4 Å whose level the vacancy changes most, up or down. It's compared with the O at the same site of the perfect film. A film's spectrum would be the mean over all its O. The initial-state shifts aren't corrected for the charged defect's periodic images or background. In, Ga and Zn count as bonded to O within 2.65, 2.35 and 2.5 Å, and to H within 2.45, 2.2 and 2.25, and H to O within 1.3.", "film's_making": "The film is modelled by 8 cubic, periodic and stoichiometric cells of 180 atoms, with no surface and no hydrogen of their own. A learned potential cooled each from a melt, at 10 K/ps from 1,900 to 700 K, at no pressure. r²SCAN relaxed the cells to zero pressure, though a cube keeps a shear stress of about 1 GPa, and aged them: it put a vacancy (neutral, and +2) or a proton at each O, or a hydride beside each metal atom, relaxed, undid that and relaxed again, and kept any form that was over 0.04 eV lower with no O–O or metal–metal bond. A wider search can still find lower ones. A sputtered or ALD film isn't made so, and its structure may differ.", "known_errors": "At three sites in r²SCAN with a whole hole, a 3×3×3 mesh in place of the four k-points changed the cross-section by 1% on average, and moved the edge and peaks by at most 0.1 eV, though a faint peak can come or go. No larger cell was tried, and no second code has repeated a spectrum.", "lab_check": "Six measured peaks of crystalline β-Ga₂O₃, In₂O₃ and Mg(OH)₂ were compared with our nearest ones. On the scale that we had fixed beforehand, from the highest peaks of ZnO and MgO, r²SCAN's with a whole hole were 1.0 eV off on average, or 30% of the peaks' spacing, which misses our bar of 15%. That matched different peaks of MgO, so after seeing the spectra we set the scale here on ZnO alone. On it the miss is 0.5 eV (15%) with a whole hole in either functional, which is no fresh test. Half a hole does as well on the oxides, but gives no separate first peak in the hydroxide. The heights weren't checked, and we found no measured spectrum of a film like these or of a defect.", "series": "O K edges: oxygen vacancies in amorphous In–Ga oxide (In:Ga = 2:1)", "cell": {"name": "cell 5, site 123", "atoms_with_no_defect": "In48 Ga24 O108", "side_Å": 13.2, "film's_density_g/cm³": 6.44}, "charge": "+2", "metals_about_the_vacant_site_in_the_perfect_film": "In4", "atoms_within_4_Å_of_the_defect_or_described_below,_by_their_numbers_in_this_cell,_xyz_in_Å": "the vacant site: 0.00 0.00 0.00; O 83: 0.62 -0.17 2.04; In 8: -1.48 1.69 -0.37; In 11: 1.00 -1.23 -1.70; In 44: -1.28 -0.83 1.94; O 144: -0.05 -2.45 -0.39; In 16: 2.31 0.60 1.17; O 174: 2.65 -0.67 -0.43; O 105: -2.55 0.60 0.96; O 136: -0.17 2.48 1.28; O 170: -0.50 2.63 -1.90; O 82: -0.48 -0.37 -3.31; O 140: -2.61 -2.08 0.72; O 117: -2.84 0.66 -1.86; O 154: 2.09 0.23 -2.88; Ga 63: -1.72 -3.27 -0.76; Ga 54: -2.26 -0.72 -3.06; O 178: 3.25 2.11 0.06; O 94: -2.69 -2.12 -1.89; In 4: -3.86 -0.75 -0.24; O 177: -0.84 -2.71 2.75; Ga 55: -0.65 2.41 3.09; In 46: 0.45 1.63 -3.61", "about_this_form": ["The perfect film here is a lower form of the cell, to which the search for this defect led."], "O": "atom 83", "is": "the most changed O within 4 Å", "neighbours_(and_how_many_O_each_metal_has)": "In at 2.02 Å (5 O), In at 2.05 Å (5 O), In at 2.19 Å (6 O)", "from_the_defect_Å": 2.14, "in_the_perfect_film": "Ga at 1.94 Å (4 O), In at 2.17 Å (5 O), In at 2.18 Å (6 O), In at 2.24 Å (6 O)", "moved_from_there_Å": 1.02, "initial-state_shift_in_r²SCAN_eV": -0.28, "of_which_the_change_from_the_perfect_film_eV": -0.9, "absorption_in_the_perfect_film": {"cross-section_in_Mb_at_every_0.5_eV_from_528_eV": {"r²SCAN, whole hole": "0.00 0.00 0.00 0.00 0.00 0.00 0.01 0.04 0.13 0.40 0.94 1.52 1.51 1.02 0.66 0.51 0.48 0.49 0.51 0.55 0.56 0.61 0.66 0.70 0.69 0.63 0.59 0.54 0.49 0.47 0.44 0.39 0.36 0.37 0.39 0.40 0.37 0.32 0.30 0.31 0.31", "r²SCAN, half a hole": "0.00 0.00 0.00 0.00 0.00 0.01 0.03 0.09 0.20 0.40 0.79 1.33 1.58 1.31 0.94 0.72 0.60 0.56 0.59 0.63 0.70 0.72 0.76 0.83 0.83 0.79 0.73 0.68 0.64 0.59 0.50 0.44 0.45 0.47 0.48 0.47 0.41 0.37 0.36 0.35 0.35", "LAK, whole hole": "0.00 0.00 0.00 0.00 0.00 0.00 0.01 0.04 0.15 0.44 0.99 1.51 1.44 0.97 0.64 0.50 0.47 0.46 0.48 0.52 0.53 0.57 0.61 0.67 0.66 0.61 0.58 0.53 0.48 0.46 0.44 0.40 0.37 0.37 0.38 0.39 0.36 0.31 0.28 0.29 0.30"}, "peaks_in_eV_(and_Mb)": {"r²SCAN, whole hole": "533.7 (1.62), 539.7 (0.71)", "r²SCAN, half a hole": "533.9 (1.58), 539.7 (0.84), 545.1 (0.48)", "LAK, whole hole": "533.7 (1.57), 539.7 (0.68)"}, "edge_eV": {"r²SCAN, whole hole": 532.27, "r²SCAN, half a hole": 532.15, "LAK, whole hole": 532.23}, "mean_energy_eV": {"r²SCAN, whole hole": 538.54, "r²SCAN, half a hole": 538.72, "LAK, whole hole": 538.51}}, "absorption_with_the_defect": {"cross-section_in_Mb_at_every_0.5_eV_from_528_eV": {"r²SCAN, whole hole": "0.00 0.00 0.00 0.01 0.05 0.10 0.17 0.32 0.61 0.86 1.03 1.03 0.72 0.47 0.42 0.46 0.54 0.59 0.58 0.59 0.60 0.62 0.62 0.59 0.55 0.51 0.50 0.54 0.52 0.47 0.43 0.42 0.39 0.35 0.32 0.29 0.30 0.36 0.39 0.42 0.41", "r²SCAN, half a hole": "0.00 0.00 0.01 0.05 0.10 0.15 0.20 0.33 0.52 0.76 1.10 1.20 0.92 0.62 0.54 0.61 0.64 0.63 0.63 0.68 0.72 0.73 0.72 0.71 0.67 0.63 0.65 0.66 0.62 0.57 0.54 0.51 0.45 0.39 0.35 0.33 0.37 0.42 0.46 0.46 0.42", "LAK, whole hole": "0.00 0.00 0.00 0.03 0.08 0.11 0.18 0.35 0.64 0.84 0.98 0.98 0.69 0.47 0.42 0.47 0.55 0.59 0.57 0.56 0.57 0.58 0.58 0.56 0.53 0.49 0.47 0.51 0.51 0.47 0.43 0.42 0.39 0.34 0.31 0.28 0.30 0.35 0.38 0.40 0.40"}, "peaks_in_eV_(and_Mb)": {"r²SCAN, whole hole": "533.2 (1.07), 538.6 (0.62), 541.6 (0.54)", "r²SCAN, half a hole": "533.3 (1.22), 538.4 (0.73), 547.2 (0.47)", "LAK, whole hole": "533.2 (1.02), 536.5 (0.59), 541.7 (0.52)"}, "edge_eV": {"r²SCAN, whole hole": 531.31, "r²SCAN, half a hole": 531.25, "LAK, whole hole": 531.26}, "mean_energy_eV": {"r²SCAN, whole hole": 538.43, "r²SCAN, half a hole": 538.53, "LAK, whole hole": 538.39}}, "change_from_the_perfect_film_eV": {"edge": {"r²SCAN, whole hole": -0.97, "r²SCAN, half a hole": -0.91, "LAK, whole hole": -0.97}, "mean energy": {"r²SCAN, whole hole": -0.1, "r²SCAN, half a hole": -0.18, "LAK, whole hole": -0.13}}, "run_times": ["r²SCAN ground state, with core levels and field gradients, in VASP, 2 runs (179 to 180 atoms): 559 to 775 s each on 16 vCPUs (AMD EPYC).", "r²SCAN single point with a core hole, and its absorption at that density, in VASP, 2 runs (179 to 180 atoms): 1,586 to 1,770 s each on 16 vCPUs (AMD EPYC, Intel Xeon).", "r²SCAN single point with half a core hole, and its absorption at that density, in VASP, 2 runs (179 to 180 atoms): 1,640 to 3,682 s each on 16 vCPUs (AMD EPYC).", "LAK single point with a core hole, and its absorption at that density, in VASP, 2 runs (179 to 180 atoms): 3,895 to 4,055 s each on 16 vCPUs (AMD EPYC).", "LAK ground state, with core levels and field gradients, in VASP, 2 runs (179 to 180 atoms): 520 to 1,266 s each on 16 vCPUs (AMD EPYC)."]}